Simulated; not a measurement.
{"material": "amorphous Hf₆₁Si₃₉ oxide", "family": "amorphous high-κ oxides", "design": {"base": "Hf", "second": "Si", "second_percent": 39, "third": null, "third_percent": 0, "fourth": null, "fourth_percent": 0, "nitrogen": 0}, "nominal_atomic_percent": {"Hf": 20.33, "O": 66.67, "Si": 13.0}, "method": "One cell of this glass, which learned potentials quenched from the melt and DFT then relaxed. One cell's values scatter about the glass's. Springs kept the hot anions from pairing. So fast a quench leaves more disorder than a real glass has, and the composition may really crystallise or unmix. VASP then calculated the cells in r²SCAN+rVV10 at one k-point, without spin. A cell counts as relaxed if no force is over 0.15 eV/Å. A learned potential proposes how the ions follow a strain or a field, and directions in which it slides are pinned. That can leave one cell's modulus a fifth too high. The moduli are Voigt's averages, an upper bound. Neighbours are counted within 1.32 times the cation's usual distance to its three nearest anions, and their means are over the cations. The mean bond length averages each kind of bond's median. The formation energy is from the elements' crystals and molecules, whose runs had their own cutoff and k-meshes, with no correction. The electrons' responses are plain r²SCAN's. The spectrum is of independent electrons on a finer mesh, with the empty bands raised by HSE06's shift. Tauc's line is fitted where α is 30,000 to 200,000 per cm, and no gap is given where it ends well below the cells' lowest transitions. The index is at 633 nm, from ε∞ in a finite field, with that spectrum's dispersion.", "check_against_measurements": {"summary": "Against measurements on dense films and bulk glasses of oxides and oxynitrides, this method's mean error, and its root-mean-square error in a change, were: density 1% low and 5% (45 cases); Young's modulus 18% low and 21% (29 cases); index 1% high and 3% (34 cases); dielectric constant κ 3% low and 37% (76 cases); Tauc gap 13% low and 23% (31 cases, and 1 with no value). Over amorphous materials of all sorts, they were 1% high and 2% for 50 bond lengths, and 1% high and 13% for 53 coordination numbers. No formation energy or thermal conductivity was compared.", "properties": {"density": {"bar": "met", "least_change_taken_as_resolved": "12%"}, "Young's modulus": {"bar": "missed, with an error in a change of 21% (23% among films), against a bar of 11% and 64% for predicting no change", "least_change_taken_as_resolved": "26%"}, "refractive index": {"bar": "missed, with an error in a change of 4.1% among films, against a bar of 3.5% and 19% for predicting no change", "least_change_taken_as_resolved": "7%"}, "dielectric constant κ": {"bar": "missed, with an error in a change of 37% (45% among films), against a bar of 15% and 90% for predicting no change", "least_change_taken_as_resolved": "57%"}, "Tauc gap": {"bar": "missed, with an error in a change of 23%, against a bar of 9% and 39% for predicting no change", "least_change_taken_as_resolved": "26%"}, "mean bond length": {"bar": "missed, with an error in a change of 2.7% among films, against a bar of 2% and 22% for predicting no change", "least_change_taken_as_resolved": "4%"}, "mean coordination number": {"bar": "missed, with an error in a change of 13% (15% among films), against a bar of 10% and 69% for predicting no change", "least_change_taken_as_resolved": "17%"}}}, "atoms_in_the_cell": {"Hf": 21, "O": 68, "Si": 13}, "density_g_per_cm3": 6.628, "youngs_modulus_gpa": 118.643, "mean_coordination": 5.441, "mean_bond_length_angstrom": 1.97, "formation_energy_ev_per_atom": -3.406, "static_dielectric_constant": 13.186, "refractive_index": 1.87, "tauc_gap_ev": 5.88, "bulk_modulus_gpa": 78.73, "shear_modulus_gpa": 47.502, "electronic_dielectric_constant": 3.417, "hse06_gap_between_levels_at_gamma_ev": 5.61, "failures": [], "structure_from_the_learned_potential": {"cubic_cell_side_angstrom": 11.076, "positions_angstrom": {"Hf": [[8.029, 1.255, 1.479], [4.826, 2.578, 0.198], [2.294, 3.658, 8.26], [0.374, 8.835, 4.234], [3.43, 7.462, 8.772], [10.892, 1.42, 9.685], [6.219, 8.682, 6.085], [6.89, 10.57, 9.53], [3.384, 0.576, 8.528], [8.96, 6.997, 2.485], [7.885, 2.604, 9.447], [7.243, 5.886, 10.979], [8.221, 10.146, 3.43], [0.028, 6.538, 7.533], [1.142, 9.656, 7.3], [9.086, 10.448, 7.311], [2.004, 5.76, 3.021], [5.337, 4.174, 7.922], [10.427, 4.633, 10.058], [7.982, 4.81, 6.038], [9.588, 8.2, 9.962]], "O": [[4.003, 2.644, 7.79], [7.711, 9.674, 5.282], [3.456, 5.686, 4.377], [1.8, 7.595, 7.629], [6.852, 11.03, 2.382], [6.161, 5.704, 9.127], [9.196, 1.62, 10.866], [1.614, 3.494, 6.442], [8.479, 4.282, 10.567], [8.517, 3.235, 5.025], [7.378, 2.891, 2.365], [2.421, 2.711, 4.069], [2.589, 9.763, 0.768], [5.636, 7.18, 4.847], [8.955, 5.901, 4.268], [0.654, 0.19, 0.222], [7.238, 9.502, 7.742], [7.715, 5.45, 1.978], [2.289, 4.227, 1.864], [5.817, 4.288, 0.824], [2.718, 9.698, 8.69], [10.978, 2.168, 4.824], [0.575, 3.033, 10.96], [10.977, 11.051, 8.206], [2.148, 1.075, 2.027], [9.075, 0.919, 6.138], [3.378, 0.945, 10.739], [9.364, 10.601, 1.524], [10.506, 8.493, 8.035], [5.221, 0.133, 8.714], [5.731, 4.787, 3.488], [3.419, 7.606, 10.707], [5.275, 7.846, 7.983], [7.431, 6.818, 6.959], [7.463, 3.824, 7.667], [3.088, 3.726, 10.516], [8.924, 9.989, 9.559], [9.992, 3.01, 8.847], [0.618, 4.62, 4.331], [9.817, 6.297, 9.071], [5.945, 7.062, 0.721], [10.027, 5.242, 6.299], [8.006, 0.905, 8.448], [10.874, 8.802, 0.269], [7.577, 7.576, 9.622], [10.724, 9.819, 5.805], [5.851, 3.13, 9.552], [0.858, 5.041, 8.596], [9.025, 6.896, 0.479], [6.464, 9.558, 0.084], [0.001, 6.59, 3.147], [6.633, 1.368, 10.992], [4.402, 2.214, 2.163], [0.273, 7.085, 5.482], [2.161, 9.34, 5.204], [3.647, 5.394, 8.225], [5.71, 4.843, 5.966], [2.476, 7.423, 2.12], [4.651, 8.834, 1.883], [9.003, 1.015, 3.543], [3.584, 0.413, 4.099], [0.844, 5.439, 0.145], [1.689, 1.828, 8.871], [9.567, 8.607, 3.551], [2.571, 0.214, 6.631], [7.365, 8.401, 2.404], [0.592, 9.915, 2.59], [4.693, 9.866, 5.814]], "Si": [[10.554, 5.83, 4.719], [1.759, 4.101, 0.344], [3.306, 8.359, 1.09], [6.619, 4.281, 2.264], [1.15, 3.15, 4.968], [6.133, 8.554, 1.292], [3.209, 1.654, 3.107], [5.059, 5.686, 4.663], [9.368, 1.861, 4.889], [10.871, 10.112, 1.196], [6.698, 7.063, 8.379], [2.291, 0.242, 0.668], [3.306, 10.524, 5.358]]}}, "structure_relaxed_by_dft": {"cubic_cell_side_angstrom": 10.923, "positions_angstrom": {"Hf": [[7.977, 1.22, 1.472], [4.804, 2.48, 0.182], [2.207, 3.655, 8.266], [0.595, 8.556, 3.945], [3.321, 7.446, 8.76], [10.641, 1.339, 9.385], [6.142, 8.497, 5.965], [6.856, 10.44, 9.446], [3.371, 0.591, 8.338], [8.768, 6.961, 2.463], [7.785, 2.596, 9.242], [7.083, 5.802, 10.856], [8.418, 10.191, 3.639], [0.033, 6.35, 7.43], [1.146, 9.462, 7.038], [8.943, 10.16, 7.059], [1.809, 5.6, 2.775], [5.195, 4.155, 7.812], [10.245, 4.636, 10.146], [7.776, 4.777, 5.892], [9.473, 8.059, 9.791]], "O": [[3.88, 2.619, 7.669], [7.845, 9.164, 5.295], [3.227, 5.582, 4.213], [1.75, 7.463, 7.54], [6.93, 0.03, 2.677], [6.052, 5.651, 9.032], [9.078, 1.577, 10.672], [1.563, 3.821, 6.403], [8.301, 4.171, 10.498], [8.372, 3.168, 4.939], [7.235, 2.838, 2.31], [2.41, 2.602, 4.175], [2.621, 9.738, 0.781], [5.418, 7.066, 4.752], [8.749, 5.89, 4.252], [0.622, 0.191, 0.091], [7.133, 9.336, 7.661], [7.551, 5.388, 1.995], [2.447, 3.939, 1.926], [5.674, 4.263, 0.787], [2.729, 9.532, 8.545], [10.849, 2.129, 5.153], [0.558, 2.98, 10.794], [10.789, 10.877, 7.864], [2.042, 1.263, 1.897], [8.721, 0.559, 5.48], [3.341, 0.974, 10.515], [9.209, 10.382, 1.459], [10.275, 8.32, 7.815], [5.226, 0.191, 8.57], [5.537, 4.673, 3.437], [3.265, 7.47, 10.736], [5.143, 7.783, 7.896], [7.269, 6.703, 6.874], [7.329, 3.803, 7.536], [3.054, 3.653, 10.366], [8.876, 9.885, 9.445], [9.869, 3.1, 8.748], [0.502, 4.457, 4.134], [9.606, 6.146, 8.926], [5.862, 7.039, 0.767], [9.848, 5.106, 6.205], [8.073, 0.902, 8.185], [10.804, 8.627, 0.235], [7.444, 7.548, 9.548], [10.704, 9.6, 5.535], [5.76, 3.071, 9.391], [0.896, 5.1, 8.792], [8.989, 6.68, 0.456], [6.325, 9.538, 0.201], [10.83, 6.461, 3.059], [6.573, 1.307, 10.803], [4.417, 2.122, 2.146], [0.337, 6.898, 5.378], [2.277, 9.078, 5.102], [3.568, 5.355, 8.184], [5.496, 4.768, 5.867], [2.215, 7.54, 2.318], [4.541, 8.705, 2.04], [9.28, 1.262, 3.201], [3.459, 0.304, 3.868], [0.883, 5.295, 0.611], [1.612, 1.765, 8.68], [9.593, 8.551, 3.381], [2.567, 0.183, 6.454], [7.271, 8.356, 2.489], [0.656, 9.916, 2.497], [4.783, 9.861, 5.658]], "Si": [[10.362, 5.714, 4.644], [1.785, 3.9, 0.454], [3.181, 8.307, 1.229], [6.46, 4.209, 2.233], [1.15, 3.164, 5.011], [6.031, 8.508, 1.412], [3.139, 1.668, 3.038], [4.812, 5.583, 4.562], [9.3, 1.876, 4.71], [10.733, 9.976, 1.121], [6.568, 7.024, 8.301], [2.223, 0.333, 0.604], [3.329, 10.343, 5.193]]}}, "run_times": ["melt and quench on the learned potential PET-MAD-S 1.6, 2 runs (99 atoms): 3,800 to 9,835 s each on 4 vCPUs (AMD EPYC, Intel Xeon).", "r²SCAN+rVV10 relaxation in VASP, 6 runs (99 to 102 atoms): 324 to 2,358 s each on 16 vCPUs (AMD EPYC, Intel Xeon).", "r²SCAN response to a field in VASP, 4 runs (99 to 102 atoms): 1,042 to 1,713 s each on 16 vCPUs (AMD EPYC, Intel Xeon).", "r²SCAN+rVV10 force constants in VASP, 4 runs (99 to 102 atoms): 445 to 815 s each on 16 vCPUs (AMD EPYC, Intel Xeon).", "r²SCAN+rVV10 elastic constants in VASP, 6 runs (99 to 102 atoms): 657 to 1,406 s each on 16 vCPUs (AMD EPYC).", "HSE06 levels in VASP, 4 runs (99 to 102 atoms): 123 to 434 s each on 16 vCPUs (AMD EPYC, Intel Xeon).", "r²SCAN optical spectrum in VASP, 4 runs (99 to 102 atoms): 471 to 1,038 s each on 16 vCPUs (AMD EPYC, Intel Xeon).", "melt and quench on the learned potential PET-MAD-S 1.6 (with VASP's single points, to correct its pressure), 4 runs (99 to 102 atoms): 5,094 to 5,209 s each on 4 vCPUs (AMD EPYC)."]}